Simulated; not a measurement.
{"subject": "Segregation of As in place of Si to the Σ5 (310)[001] symmetric tilt boundary of CoSi2 (fluorite)", "series": ["Guests in place of Si at the Σ5 (310)[001] symmetric tilt boundary of CoSi2 (fluorite), in which the guest changes", "As in place of Si at the grain boundaries of CoSi2 (fluorite), in which the boundary changes"], "method": "Plane-wave PAW r²SCAN, at a cutoff of 510 eV, with no spin–orbit coupling, zero-point energy or entropy. The periodic cell has 174 sites and one guest for every 0.89 nm² of the boundary, 8.4 Å from its images. Its size is fixed, and its second boundary, whose atoms are held, is 12.4 Å away. The learned potential PET-MAD proposed forms at the boundary from 142 starts. r²SCAN relaxed 7 of those forms, mostly the likeliest to be lowest. The perfect crystal, in a cell of 96 sites, was searched likewise. Throughout, the perfect crystal included, the guest replaces one Si atom. It may prefer another sort of site, which isn't compared here. A guest beside a vacancy wasn't tried, and a large one may lie lower there. Relaxations ran to 0.015 eV/Å, looser than the program's default, on 4 k-points with a Gaussian smearing of 0.25 eV. Each energy is a single point on 26 k-points, at a smearing of 0.15 eV, with a search for lower electronic states, extrapolated to no smearing. In those the program solves a few k-points and interpolates to the rest, which isn't its default, and the search's trials take a coarser mesh. The other cells' meshes are about as dense. The other methods are such single points on r²SCAN's lowest structures, scaled to their own volume of CoSi2: PBEsol (390 eV, lengths × 0.9993) and RPBE (390 eV, lengths × 1.0144). Neighbours are an element's atoms up to 1.25 times as far as its nearest. A segregation energy is a form's energy less that of the guest's lowest form in the perfect crystal, so a negative one means that the boundary binds it. Whether the guest would dissolve or precipitate isn't tested.", "known_errors": "In our tests on 6 cases in conducting compounds, twice the area moved the lowest segregation energy by 0.03 eV on average (3% of the mean size, and at most 0.05 eV), and the change in the work of separation by 0.02 eV on average (2% of the mean size, and at most 0.03 eV). Harder searches on other potentials found a form over 0.05 eV lower, in the bulk or at the boundary, in 1 of 20 random cases, and on the faces in 1 of 20. The wider cells were of NiAl, RuAl and TiN, the searches were in those, ZrN and TaN, and neither had a silicide or an antisite. ", "lab_check": "Too few measurements could be compared to pass or fail our segregation energies in conducting compounds. Against the only one, a loosely measured free energy in NiAl, r²SCAN bound the guest too strongly, by 438% of the measured size.", "clean_boundary": {"method": "r²SCAN", "crystal": "fluorite", "sigma": 5, "disorientation_deg": 36.87, "energy_J_m2": 1.29, "excess_volume_A": 0.22, "work_of_separation_J_m2": 3.41, "roomiest_hole_radius_A": 2.49, "roomiest_hole_radius_in_the_bulk_A": 2.3, "repeat_in_coincidence_cells": 2, "found_by": "A search of 6,984 trials on interatomic potentials, ranked by the learned PET-MAD, varied the grains' slide, the boundary's number of atoms and its repeat, at the crystal's composition. r²SCAN relaxed the lowest candidates, and this is the lowest of those that ended soundly, or the simplest that ties with it. Another form lies within 3% of its energy."}, "in_the_perfect_crystal": [{"form": "in place of Si", "r²SCAN": {"site_without_the_guest": {"neighbours": "4 Co at a mean 2.30 Å and 6 Si at a mean 2.66 Å", "Voronoi_volume_A3": 13.5}, "guest_to_neighbours_A": {"Co": [2.3, 2.3, 2.3, 2.31], "Si": [2.71, 2.71, 2.72, 2.72, 2.72, 2.72]}, "guest_Voronoi_volume_A3": 14.0, "largest_move_of_the_host_A": 0.06, "guest_Bader_charge_e": -0.2}}], "at_the_boundary": [{"form": "in place of Si, 1.0 Å from the plane (the roomiest site)", "such_places_per_nm2": 1.12, "r²SCAN": {"site_without_the_guest": {"neighbours": "1 Co at a mean 2.18 Å and 6 Si at a mean 2.53 Å", "Voronoi_volume_A3": 15.0}, "guest_to_neighbours_A": {"Co": [2.24], "Si": [2.41, 2.44, 2.51, 2.56, 2.82, 2.85]}, "guest_Voronoi_volume_A3": 16.0, "largest_move_of_the_host_A": 0.1, "guest_Bader_charge_e": -0.84, "segregation_energy_eV": -0.73}}, {"form": "in place of Si, on the plane", "such_places_per_nm2": 1.12, "r²SCAN": {"site_without_the_guest": {"neighbours": "4 Co at a mean 2.36 Å and 6 Si at a mean 2.74 Å", "Voronoi_volume_A3": 13.3}, "guest_to_neighbours_A": {"Co": [2.36, 2.39, 2.4, 2.43], "Si": [2.46, 2.66, 2.75, 2.9, 3.04, 3.05]}, "guest_Voronoi_volume_A3": 14.0, "largest_move_of_the_host_A": 0.12, "guest_Bader_charge_e": -0.43, "segregation_energy_eV": -0.44}}, {"form": "in place of Si, on the plane", "such_places_per_nm2": 1.12, "r²SCAN": {"site_without_the_guest": {"neighbours": "5 Co at a mean 2.33 Å and 6 Si at a mean 2.91 Å", "Voronoi_volume_A3": 13.3}, "guest_to_neighbours_A": {"Co": [2.3, 2.34, 2.35, 2.38, 2.4], "Si": [2.68, 2.79, 2.94, 3.0, 3.08, 3.29]}, "guest_Voronoi_volume_A3": 13.8, "largest_move_of_the_host_A": 0.09, "guest_Bader_charge_e": -0.27, "segregation_energy_eV": -0.43}}, {"form": "in place of Si, on the plane", "such_places_per_nm2": 1.12, "r²SCAN": {"site_without_the_guest": {"neighbours": "3 Co at a mean 2.26 Å and 5 Si at a mean 2.59 Å", "Voronoi_volume_A3": 13.5}, "guest_to_neighbours_A": {"Co": [2.27, 2.3, 2.31], "Si": [2.48, 2.51, 2.55, 2.78, 2.98]}, "guest_Voronoi_volume_A3": 14.4, "largest_move_of_the_host_A": 0.1, "guest_Bader_charge_e": -0.45, "segregation_energy_eV": -0.4}}, {"form": "in place of Si, on the plane", "such_places_per_nm2": 1.12, "r²SCAN": {"site_without_the_guest": {"neighbours": "4 Co at a mean 2.29 Å and 3 Si at a mean 2.51 Å", "Voronoi_volume_A3": 13.7}, "guest_to_neighbours_A": {"Co": [2.29, 2.3, 2.37, 2.41], "Si": [2.46, 2.48, 2.72]}, "guest_Voronoi_volume_A3": 14.4, "largest_move_of_the_host_A": 0.1, "guest_Bader_charge_e": -0.47, "segregation_energy_eV": -0.27}}, {"form": "in place of Si, 1.9 Å from the plane", "such_places_per_nm2": 1.12, "r²SCAN": {"site_without_the_guest": {"neighbours": "3 Co at a mean 2.33 Å and 6 Si at a mean 2.64 Å", "Voronoi_volume_A3": 14.4}, "guest_to_neighbours_A": {"Co": [2.34, 2.35, 2.4], "Si": [2.4, 2.64, 2.7, 2.78, 2.87, 2.9]}, "guest_Voronoi_volume_A3": 15.5, "largest_move_of_the_host_A": 0.13, "guest_Bader_charge_e": -0.39, "segregation_energy_eV": -0.26}}, {"form": "in place of Si, 1.3 Å from the plane (the tightest site)", "such_places_per_nm2": 1.12, "r²SCAN": {"site_without_the_guest": {"neighbours": "4 Co at a mean 2.26 Å and 5 Si at a mean 2.59 Å", "Voronoi_volume_A3": 12.8}, "guest_to_neighbours_A": {"Co": [2.26, 2.26, 2.3, 2.31], "Si": [2.56, 2.59, 2.65, 2.69, 2.83]}, "guest_Voronoi_volume_A3": 13.5, "largest_move_of_the_host_A": 0.1, "guest_Bader_charge_e": -0.32, "segregation_energy_eV": 0.1}}], "lowest_form": {"segregation_energy_eV": {"r²SCAN": -0.73, "PBEsol": -0.69, "RPBE": -0.68}, "agreement": "The methods agree on the sign. In r²SCAN, PBEsol and RPBE the boundary binds the guest. They span 0.05 eV, or 7% of the largest."}, "cohesion": {"method": "The cell is parted at a weak cut, though not the weakest, by 13 Å of vacuum, with a dipole correction, and relaxed. The change in the work of separation is the guest's energy on the faces less that in its lowest form at the boundary (Rice and Wang's measure), so a positive one strengthens it and a negative one embrittles it. This is ideal brittle parting, with no plasticity, and it matters only as far as the guest gathers there. r²SCAN relaxed 3 of the potential's forms on the faces.", "lab_check": "Too few measurements could be compared to pass or fail our changes to cohesion in conducting compounds. r²SCAN had the right sign for 0 of 2 guests that mechanical tests find to strengthen NiAl's boundaries, or for 2 of 2 with the guest left where the cut finds it. No other compound was checked.", "doubts": ["Some of these results are doubtful; see the notes after them."], "with_the_guest_in_its_lowest_form_on_or_just_under_either_face": {"form": "in place of Si, in the outermost plane of a face that ends in Co and Si", "r²SCAN": {"site_without_the_guest": {"neighbours": "4 Si at a mean 2.47 Å"}, "guest_to_neighbours_A": {"Si": [2.46, 2.46, 2.58, 2.63]}, "largest_move_of_the_host_A": 0.06, "guest_Bader_charge_e": -0.65, "change_in_work_function_eV": -0.1, "segregation_energy_eV": -1.93}, "change_in_work_of_separation_eV_per_guest": {"r²SCAN": -1.2, "PBEsol": -1.13, "RPBE": -1.15}, "at_this_coverage": {"r²SCAN": {"J_m2": -0.22, "percent_of_the_clean_work": -6.3}}, "agreement": "The methods agree on the sign. In r²SCAN, PBEsol and RPBE it lowers the work of this parting, which may not be the easiest. They span 0.07 eV, or 6% of the largest."}, "with_the_guest_left_where_that_cut_finds_it": "the same form", "notes_on_the_results": {"doubts": ["In r²SCAN and RPBE, on the faces, the cell without the guest is magnetic, which may be an artefact.", "So its faces are metastable, and the value of a guest that disturbs them is unsure by up to about 0.6 eV."]}}, "structure": {"about": "The lowest form at the boundary, relaxed in r²SCAN, in Å, from the guest outwards. The boundary is normal to z.", "cell": [[10.631, 0.0, 0.0], [0.0, 8.405, 0.0], [0.0, 0.0, 24.816]], "atoms": "As 0.00 0.00 0.00; Co -0.01 0.71 -2.13; Si -1.43 -1.69 0.94; Si 1.51 -1.66 0.96; Si -1.34 1.06 1.84; Si 1.47 1.05 1.81; Si 1.84 1.79 -1.17; Si -1.77 1.93 -1.12; Si -1.31 -1.09 -2.89; Si 1.35 -1.09 -2.89; Si 3.43 -0.11 -1.06; Co -2.70 -2.16 -1.00; Co 2.69 -2.23 -0.96; Co 0.07 3.30 -1.51; Co 0.08 -3.23 1.76; Si -3.60 -0.03 -1.04; Co -2.61 -0.69 2.60; Co -2.57 2.69 0.92; Co 2.70 -0.70 2.64; Co 0.09 1.84 3.41; Co 2.84 2.61 0.79; Si -1.24 -4.06 0.10; Si 1.38 -4.10 0.10; Si -4.00 -1.41 0.93; Si 1.35 1.32 -3.92; Si -1.25 1.30 -3.97; Si -1.26 -2.36 3.46; Si 4.06 -1.40 0.94; Si 1.38 -2.37 3.47; Si -1.37 -3.53 -2.34; Si -3.93 1.06 1.84; Si -1.27 0.17 4.29; Si 1.44 -3.55 -2.35; Si 1.39 0.16 4.32; Si -1.29 3.53 2.63; Si 1.44 3.51 2.59; Si 4.03 1.03 1.97; Co -4.00 2.25 -1.22; Co 0.05 -2.75 -3.89; Co -2.43 3.02 -3.10; Co 2.63 3.00 -3.03; Si 4.30 2.40 -1.25; Si -3.98 -1.27 -3.08; Si 4.03 -1.27 -3.11; Co 5.22 0.52 0.17; Co 0.06 -1.52 5.14; Co -2.62 -0.39 -4.68; Co 2.66 -0.42 -4.70; Si 3.97 -3.89 0.14; Si -3.89 -4.07 0.11; Si -3.91 1.38 -3.81; Co 5.23 0.47 -2.31; Si -3.95 -2.36 3.46; Si 3.96 1.33 -3.97; Si -3.93 0.17 4.31; Si 4.07 -2.35 3.48; Si 3.96 -3.71 -2.28; Si -1.27 2.68 5.10; Si -3.93 3.56 2.63; Si 4.06 0.16 4.34; Si 1.40 2.68 5.12; Si -3.90 -3.89 -2.27; Si 4.07 3.55 2.62; Co 0.07 2.17 -5.63; Si -1.30 -2.03 -5.60; Si 1.38 -2.06 -5.63; Si -1.23 3.88 -4.79; Si 1.36 3.87 -4.78; Co -5.26 -3.16 1.69; Co -2.61 -4.02 4.31; Co 2.74 -4.04 4.28; Si -1.29 0.47 -6.42; Si 1.38 0.46 -6.43; Co -5.25 1.89 3.53; Co -2.59 1.01 5.99; Co 2.71 1.00 5.99; Si -1.27 -3.19 5.98; Si 1.41 -3.20 5.99; Si -1.27 -0.67 6.79; Si 1.41 -0.71 6.81; Si -3.91 2.72 5.18; Si 4.04 2.70 5.19; Si -3.95 -2.07 -5.56; Co -5.27 -2.98 -3.83; Si 4.04 -2.08 -5.58; Si -3.88 3.81 -4.76; Si 4.00 3.80 -4.75; Co 0.05 -1.22 -7.27; Si -3.93 0.46 -6.39; Co -5.25 -1.52 5.17; Si 4.02 0.45 -6.39; Co 0.05 3.50 6.78; Si -3.91 -3.19 6.03; Co -2.60 -3.73 -6.43; Si -3.93 -0.65 6.84; Co 2.71 -3.74 -6.43; Si 4.05 -3.20 6.02; Co -5.26 2.15 -5.54; Si 1.34 1.79 7.63; Si -1.24 1.80 7.64; Si -1.29 2.99 -7.30; Si 4.07 -0.66 6.86; Si 1.38 2.99 -7.31; Co -2.55 -2.31 7.72; Co 0.06 0.00 8.52; Co 2.73 -2.34 7.73; Co -2.62 1.30 -8.13; Co 2.72 1.28 -8.11; Si -1.27 -2.89 -8.10; Si 1.37 -2.90 -8.13; Si -3.93 2.97 -7.23; Si 4.03 2.96 -7.24; Si -3.88 1.87 7.68; Si 3.98 1.87 7.67; Si -1.27 -0.36 -8.94; Co -5.27 -1.22 -7.25; Si 1.37 -0.38 -8.95; Co -5.26 3.52 6.89; Si 1.38 -4.03 8.41; Si -3.94 -2.89 -8.08; Si -1.24 -4.05 8.47; Si 4.04 -2.91 -8.11; Si -1.22 -1.66 9.54; Si 1.41 -1.65 9.53; Si -3.95 -0.39 -8.94; Co 0.02 3.83 -9.01; Si 4.05 -0.38 -8.96; Co 2.51 2.67 9.33; Co -5.26 0.26 8.59; Co -2.49 2.69 9.41; Si 1.40 2.14 -9.79; Si -3.84 -4.06 8.46; Si -1.34 2.17 -9.83; Si -1.32 0.82 10.07; Si -3.91 -1.45 9.31; Si 1.46 0.81 10.07; Si 4.09 -1.46 9.34; Co -2.57 -2.04 -9.78; Si 4.02 -4.11 8.61; Co 2.71 -2.05 -9.81; Co 0.03 0.49 -10.64; Si -3.96 2.12 -9.79; Si 4.04 2.11 -9.78; Co 0.14 -3.48 10.26; Si -3.84 0.98 10.14; Si 3.99 1.17 10.15; Co -5.27 3.78 -8.89; Co 0.04 2.37 10.93; Si 1.42 -3.78 -10.63; Si -1.32 -3.77 -10.67; Si -1.34 -1.13 -11.48; Si 1.48 -1.11 -11.49; Co -2.55 -0.52 11.44; Co 2.78 -0.58 11.40; Si -3.89 -3.76 -10.44; Co -5.12 -3.20 10.10; Si 4.03 -3.80 -10.57; Co -5.26 0.41 -10.72; Si -1.70 3.94 11.30; Si 1.86 3.78 11.35; Si -3.32 -2.62 11.35; Co 2.69 2.96 -11.48; Si -3.94 -1.34 -11.47; Si 4.10 -1.32 -11.47; Si 3.71 -2.70 11.38; Co -2.74 3.04 -11.61; Si -4.20 3.27 11.18; Co 4.10 3.42 11.20; Si 1.35 1.30 -12.30; Si -1.27 1.34 -12.30; Si 0.12 -2.81 12.33; Si -3.85 1.14 -12.27; Si 4.00 1.32 -12.29; Co -5.10 -3.26 -12.23"}, "run_times": ["relaxations with the learned potential PET-MAD, which propose the guest's sites, 3 runs (96 to 174 atoms): 84 to 1,459 s each on 16 vCPUs (AMD EPYC).", "r²SCAN relaxation, 11 runs (96 to 174 atoms): 70 to 472 s each on 8 vCPUs (AMD EPYC, Intel Xeon).", "r²SCAN single point, with a search for lower electronic states, in the DFT code, 2 runs (96 atoms): 477 to 1,445 s each on 8 vCPUs (AMD EPYC, Intel Xeon).", "PBEsol stresses of the perfect crystal, for its lattice, in the DFT code (3 atoms): 6 s on 16 vCPUs (AMD EPYC).", "PBEsol single point, with a search for lower electronic states, in the DFT code, 2 runs (96 atoms): 176 to 616 s each on 8 vCPUs (AMD EPYC, Intel Xeon).", "RPBE stresses of the perfect crystal, for its lattice, in the DFT code (3 atoms): 6 s on 16 vCPUs (AMD EPYC).", "RPBE single point, with a search for lower electronic states, in the DFT code, 2 runs (96 atoms): 163 to 253 s each on 8 vCPUs (AMD EPYC).", "r²SCAN single point, with a search for lower electronic states, in the DFT code, 10 runs (174 atoms): 40 to 143 s each on one H200.", "PBEsol single point, with a search for lower electronic states, in the DFT code, 2 runs (174 atoms): 23 to 38 s each on one H200.", "PBEsol single point, with a search for lower electronic states, in the DFT code, 2 runs (174 atoms): 22 to 47 s each on one H100.", "RPBE single point, with a search for lower electronic states, in the DFT code, 2 runs (174 atoms): 20 to 51 s each on one H200.", "RPBE single point, with a search for lower electronic states, in the DFT code, 2 runs (174 atoms): 25 to 54 s each on one H100.", "r²SCAN relaxation, 4 runs (174 atoms): 27 to 30 s each on one H200.", "r²SCAN relaxation, 2 runs (174 atoms): 2,163 to 3,186 s each on 16 vCPUs (Intel Xeon)."]}